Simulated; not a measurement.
{"material": "amorphous P₀.₉Ga₀.₁O₂.₄ on Ge", "family": "amorphous insulators on silicon, germanium and other cubic channels", "design": {"channel": "Ge", "host": "P", "guest": "Ga", "share": 0.1, "nitrogen": 0}, "what": "one cell of amorphous P₀.₉Ga₀.₁O₂.₄", "formula": "Ga3O77P29", "method": "Quenched from the melt with the learned potential PET-MAD, which also gave the vibrations, and relaxed with its cell in r²SCAN (our DFT code). The gap with vibrations is from one snapshot, so its difference from the gap at rest is noisy. A gap is at Γ. It passes over one filled level for every 20 anions, and up to as many empty ones that are spread over fewer than ten atoms. The optical permittivity is from r²SCAN in VASP.", "check_against_measurements": {"summary": "This method failed its check, against internal photoemission from one group on 12 channels and photoemission from seven groups on silicon. Between channels, a change in the insulator's conduction edge over the channel's valence edge was 0.68 eV off (root mean square), where 0.5 was allowed and predicting no change gives 0.70. A change of insulator was 0.69 eV off for electrons, against 0.64, and 0.87 for holes, against 0.92. Without silica, both were about twice as far off as predicting no change. Against internal photoemission, the conduction edges of insulators other than silica lay 0.5 eV too low on silicon, on average, and 0.5 eV too high on germanium. Barriers for holes were 0.7 eV too high on average, and Al₂O₃'s and HfO₂'s on silicon 0.9 to 2.3 eV too high. Nine of the alloy channels weren't compared, SiGe among them. The channel's gap, which the barrier for electrons subtracts, is unchecked, as are the density, the permittivity and the bonds.", "properties": {}}, "caveats": ["By our own rule, a cell is partly crystallised if its cations' strongest Bragg peak is over half a perfect crystal's. Glassy ones have 0.15 to 0.4 of it, and some lie between.", "The hybrid's gaps of these glasses can miss those of real films by about 2 eV either way. Silica's is 9.9 eV against a measured 8.9 (Afanas'ev and Stesmans, 2000)."], "quench_ps": 14.4, "partly_crystallised": false, "density_g_cm3": 2.148, "optical_permittivity_zz": 2.08, "gap_ev": {"r2scan": 5.14, "hse06": 6.32, "dielectric_dependent_pbe0": 9.624, "dielectric_dependent_pbe0_with_vibrations": 8.947}, "cations": {"Ga": {"anions_around": 5.333, "median_bond_angstrom": 1.928}, "P": {"anions_around": 4.0, "median_bond_angstrom": 1.575}}, "largest_force_left_ev_angstrom": 0.047, "structure_from_learned_potential": {"lattice_angstrom": [[12.582, 0.0, 0.0], [0.0, 12.582, 0.0], [0.0, 0.0, 12.582]], "sites_fractional": [["P", 0.2031, 0.4523, 0.9509], ["O", 0.1641, 0.0926, 0.4744], ["P", 0.4964, 0.1298, 0.1031], ["O", 0.246, 0.6454, 0.7488], ["O", 0.7571, 0.9482, 0.6487], ["O", 0.9862, 0.686, 0.0396], ["O", 0.7651, 0.1353, 0.282], ["O", 0.7776, 0.7886, 0.9095], ["O", 0.395, 0.7688, 0.6406], ["P", 0.1698, 0.748, 0.7476], ["O", 0.6575, 0.0937, 0.8818], ["O", 0.623, 0.5861, 0.1724], ["O", 0.371, 0.6318, 0.0971], ["O", 0.4684, 0.8903, 0.8847], ["P", 0.8091, 0.7202, 0.8224], ["P", 0.6084, 0.5778, 0.8535], ["O", 0.385, 0.0846, 0.881], ["O", 0.0788, 0.5356, 0.7653], ["P", 0.718, 0.8278, 0.6353], ["P", 0.1946, 0.5285, 0.7447], ["O", 0.2675, 0.1663, 0.0227], ["O", 0.3923, 0.1147, 0.1693], ["O", 0.4584, 0.3259, 0.8444], ["O", 0.654, 0.114, 0.6796], ["O", 0.957, 0.5381, 0.1795], ["O", 0.2445, 0.8448, 0.7413], ["O", 0.5089, 0.2659, 0.5215], ["P", 0.0209, 0.3099, 0.5681], ["O", 0.1132, 0.7395, 0.6354], ["O", 0.5409, 0.3843, 0.6701], ["O", 0.5864, 0.1057, 0.1894], ["O", 0.1426, 0.3549, 0.9574], ["O", 0.1747, 0.0706, 0.8677], ["O", 0.8179, 0.1715, 0.7768], ["P", 0.4737, 0.2256, 0.4036], ["P", 0.1402, 0.2047, 0.4664], ["P", 0.6612, 0.1779, 0.2602], ["O", 0.0115, 0.2378, 0.4639], ["O", 0.6153, 0.4565, 0.836], ["O", 0.503, 0.0224, 0.0351], ["O", 0.3974, 0.5263, 0.559], ["P", 0.9216, 0.5908, 0.0689], ["O", 0.1423, 0.2715, 0.5819], ["P", 0.7194, 0.0531, 0.5879], ["O", 0.1525, 0.5617, 0.9646], ["O", 0.3711, 0.9754, 0.648], ["O", 0.2227, 0.4877, 0.63], ["O", 0.4836, 0.4637, 0.1018], ["O", 0.2578, 0.4622, 0.8255], ["P", 0.7386, 0.6334, 0.2078], ["P", 0.3274, 0.8701, 0.6415], ["O", 0.3098, 0.453, 0.0186], ["O", 0.514, 0.632, 0.8056], ["P", 0.2664, 0.077, 0.9359], ["P", 0.7413, 0.3257, 0.1025], ["O", 0.8386, 0.3836, 0.1561], ["O", 0.1019, 0.7571, 0.4307], ["P", 0.5931, 0.3498, 0.5586], ["P", 0.556, 0.3512, 0.7901], ["O", 0.9241, 0.5126, 0.9793], ["P", 0.9032, 0.1403, 0.6858], ["O", 0.2526, 0.4709, 0.4283], ["O", 0.1941, 0.084, 0.1955], ["P", 0.3575, 0.5188, 0.1162], ["O", 0.2488, 0.8482, 0.5414], ["O", 0.6175, 0.8237, 0.7065], ["O", 0.7033, 0.3179, 0.5637], ["O", 0.6547, 0.2765, 0.7916], ["P", 0.5096, 0.5628, 0.5001], ["P", 0.8834, 0.4599, 0.247], ["O", 0.8051, 0.766, 0.7053], ["O", 0.5943, 0.5878, 0.9792], ["Ga", 0.5214, 0.7218, 0.6851], ["O", 0.5702, 0.4519, 0.4889], ["O", 0.9502, 0.2528, 0.6581], ["O", 0.5652, 0.6174, 0.5926], ["P", 0.1714, 0.7524, 0.5207], ["P", 0.4271, 0.9805, 0.943], ["O", 0.8276, 0.1174, 0.5856], ["Ga", 0.2896, 0.3535, 0.3071], ["P", 0.2788, 0.531, 0.524], ["P", 0.5899, 0.5137, 0.0794], ["O", 0.6671, 0.292, 0.1959], ["O", 0.4912, 0.6124, 0.3978], ["O", 0.5925, 0.2192, 0.3545], ["O", 0.9329, 0.4089, 0.3358], ["P", 0.27, 0.1584, 0.1521], ["O", 0.9081, 0.654, 0.8181], ["O", 0.7999, 0.6224, 0.0973], ["P", 0.6946, 0.1545, 0.7922], ["O", 0.7835, 0.5354, 0.2746], ["O", 0.7319, 0.7349, 0.2588], ["O", 0.4149, 0.1273, 0.4059], ["O", 0.31, 0.9698, 0.9964], ["Ga", 0.027, 0.6163, 0.898], ["O", 0.001, 0.4232, 0.5687], ["O", 0.2749, 0.2751, 0.182], ["O", 0.5111, 0.229, 0.0459], ["O", 0.3166, 0.4758, 0.2197], ["O", 0.6735, 0.4278, 0.0567], ["O", 0.1927, 0.2755, 0.3842], ["O", 0.9752, 0.0562, 0.7149], ["O", 0.7124, 0.7887, 0.5273], ["O", 0.6614, 0.0428, 0.4899], ["O", 0.4267, 0.3262, 0.3529], ["O", 0.0982, 0.7466, 0.8398], ["O", 0.2511, 0.6518, 0.5205], ["O", 0.7146, 0.6198, 0.8157], ["O", 0.7696, 0.254, 0.0182]]}, "structure_after_r2scan": {"lattice_angstrom": [[12.692, 0.649, 0.712], [0.649, 11.792, -0.37], [0.712, -0.37, 12.172]], "sites_fractional": [["P", 0.1803, 0.4832, 0.006], ["O", 0.1586, 0.0538, 0.4257], ["P", 0.5194, 0.1153, 0.06], ["O", 0.228, 0.6556, 0.7864], ["O", 0.8114, 0.891, 0.6065], ["O", 0.9365, 0.7329, 0.092], ["O", 0.7741, 0.0929, 0.2253], ["O", 0.6939, 0.8028, 0.8753], ["O", 0.3864, 0.772, 0.6528], ["P", 0.1485, 0.7711, 0.7852], ["O", 0.6558, 0.0473, 0.8221], ["O", 0.5673, 0.635, 0.1862], ["O", 0.3432, 0.6742, 0.1533], ["O", 0.4859, 0.8709, 0.8197], ["P", 0.7789, 0.7182, 0.8236], ["P", 0.6153, 0.5691, 0.8582], ["O", 0.4325, 0.0954, 0.8259], ["O", 0.0637, 0.5541, 0.8077], ["P", 0.7496, 0.7775, 0.5956], ["P", 0.1814, 0.5344, 0.7872], ["O", 0.3153, 0.2061, 0.9854], ["O", 0.4108, 0.1158, 0.1342], ["O", 0.4788, 0.3111, 0.778], ["O", 0.7121, 0.0869, 0.6207], ["O", 0.8924, 0.5773, 0.2266], ["O", 0.2227, 0.8644, 0.7674], ["O", 0.5251, 0.2639, 0.5111], ["P", 0.0419, 0.2865, 0.5864], ["O", 0.0966, 0.7525, 0.675], ["O", 0.6152, 0.3854, 0.6373], ["O", 0.6042, 0.076, 0.1386], ["O", 0.1293, 0.3846, 0.0384], ["O", 0.2219, 0.1475, 0.8195], ["O", 0.84, 0.1044, 0.7605], ["P", 0.4772, 0.2039, 0.4056], ["P", 0.1511, 0.1767, 0.441], ["P", 0.6653, 0.1403, 0.2276], ["O", 0.0261, 0.242, 0.4645], ["O", 0.6172, 0.4381, 0.8357], ["O", 0.5194, 0.9982, 0.9827], ["O", 0.3996, 0.5155, 0.5771], ["P", 0.8731, 0.6356, 0.1148], ["O", 0.1617, 0.2275, 0.5702], ["P", 0.7985, 0.0011, 0.5389], ["O", 0.1198, 0.6014, 0.0108], ["O", 0.3394, 0.9901, 0.6526], ["O", 0.2278, 0.4761, 0.6707], ["O", 0.4608, 0.4821, 0.1239], ["O", 0.2357, 0.4641, 0.871], ["P", 0.663, 0.6846, 0.2453], ["P", 0.3062, 0.8775, 0.6538], ["O", 0.2892, 0.498, 0.0541], ["O", 0.5394, 0.6396, 0.8003], ["P", 0.3073, 0.1205, 0.8846], ["P", 0.7374, 0.337, 0.1284], ["O", 0.8027, 0.3974, 0.2119], ["O", 0.084, 0.7576, 0.4669], ["P", 0.619, 0.3409, 0.5096], ["P", 0.5864, 0.3379, 0.7539], ["O", 0.8938, 0.5499, 0.017], ["P", 0.9472, 0.0846, 0.6748], ["O", 0.2618, 0.4327, 0.4673], ["O", 0.2095, 0.1142, 0.1421], ["P", 0.3339, 0.5535, 0.1586], ["O", 0.2324, 0.8464, 0.5599], ["O", 0.6352, 0.8245, 0.6406], ["O", 0.7217, 0.2895, 0.4575], ["O", 0.6853, 0.2485, 0.7633], ["P", 0.4989, 0.5681, 0.5007], ["P", 0.8181, 0.5011, 0.2977], ["O", 0.7977, 0.7088, 0.6922], ["O", 0.5721, 0.589, 0.9865], ["Ga", 0.5225, 0.7532, 0.6939], ["O", 0.575, 0.453, 0.4584], ["O", 0.9735, 0.2106, 0.6674], ["O", 0.5558, 0.6252, 0.5855], ["P", 0.1548, 0.7526, 0.5502], ["P", 0.4523, 0.9797, 0.8842], ["O", 0.9047, 0.055, 0.5594], ["Ga", 0.299, 0.3535, 0.317], ["P", 0.2818, 0.5132, 0.5561], ["P", 0.5628, 0.5357, 0.1007], ["O", 0.6529, 0.2752, 0.2002], ["O", 0.4589, 0.621, 0.4068], ["O", 0.5868, 0.145, 0.3357], ["O", 0.8554, 0.4673, 0.3986], ["P", 0.2941, 0.1844, 0.117], ["O", 0.8872, 0.7051, 0.8591], ["O", 0.7484, 0.6806, 0.1389], ["P", 0.7172, 0.1135, 0.7487], ["O", 0.7042, 0.5762, 0.3062], ["O", 0.6297, 0.7914, 0.3073], ["O", 0.4066, 0.1221, 0.4429], ["O", 0.3287, 0.9934, 0.9337], ["Ga", 0.9969, 0.6569, 0.9427], ["O", 0.0192, 0.4054, 0.6256], ["O", 0.3019, 0.3017, 0.1687], ["O", 0.5409, 0.2166, 0.0032], ["O", 0.2947, 0.5024, 0.2635], ["O", 0.6594, 0.4473, 0.097], ["O", 0.209, 0.2484, 0.3615], ["O", 0.0264, 0.0005, 0.7072], ["O", 0.7749, 0.7136, 0.4894], ["O", 0.7722, 0.9897, 0.4278], ["O", 0.4394, 0.3036, 0.3399], ["O", 0.0709, 0.7863, 0.8852], ["O", 0.2362, 0.6379, 0.545], ["O", 0.7328, 0.5889, 0.8415], ["O", 0.7963, 0.2776, 0.0308]]}, "run_times": ["r²SCAN and HSE06 on the channel's crystal in our DFT code (8 atoms): 44 s on 16 vCPUs (Intel Xeon).", "melt, quench and vibrations of the glass with PET-MAD, 6 runs (109 atoms): 1,324 to 4,031 s each on 4 vCPUs (AMD EPYC, Intel Xeon).", "r²SCAN relaxation of the glass in our DFT code, 6 runs (109 atoms): 533 to 1,363 s each on 16 vCPUs (AMD EPYC, Intel Xeon).", "levels of the glass in our DFT code, once with HSE06 and twice with dielectric-dependent PBE0, 6 runs (109 atoms): 267 to 585 s each on 16 vCPUs (AMD EPYC, Intel Xeon).", "melt and quench of the insulator on the channel with PET-MAD, 10 runs (240 atoms): 1,392 to 3,915 s each on 16 vCPUs (AMD EPYC).", "r²SCAN relaxation of the stack in our DFT code, 10 runs (240 atoms): 289 to 1,195 s each on 16 vCPUs (AMD EPYC, Intel Xeon)."]}